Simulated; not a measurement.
{"property": "capture of carriers at a defect's level", "host": "α-Al₂O₃", "formula": "Al2O3", "space_group": "R-3c", "defect": "Sc on a site of Al", "symbol": "Sc_Al", "level": "(+1/0)", "series": ["Capture at the levels of Sc_Al in α-Al₂O₃", "Capture at the (+1/0) level of Sc_Al in α-Al₂O₃, alone and with a neighbouring defect", "Capture at the (+1/0) level of defects on a site of Al in α-Al₂O₃", "Capture at the (+1/0) level of Sc on a cation's site, in several hosts"], "method": "Every value is calculated by DFT, and not measured, in our plane-wave PAW DFT code. Each is under its method's name: the screened hybrid HSE06; DD-r²SCAN, which is r²SCAN with a share of 1/ε∞ = 0.322 of unscreened exact exchange; the middle-range hybrid HISS; or plain r²SCAN, whose gap is too narrow. The cell has 190 sites, on r²SCAN's lattice, with one mean-value k-point and smooth cutoffs centred on 510 eV (HSE06 and HISS) and 540 eV (DD-r²SCAN and r²SCAN). Each charge's start came from a search of many sites, shapes and spins in r²SCAN and HSE06. HSE06 relaxed those starts. To find two states that a downhill path joins, one charge's structure is then given the other charge and relaxed. Each method relaxed both states at those spins, and followed each along the line through the minima, with closed shells kept unpolarised. Lower electronic states were searched for at both minima's structures, and not at the other points. The points take a looser SCF tolerance than the default, which moved a test's energy by under 0.2 meV. Where the carrier leaves its orbital on the defect, the difference of the two curves is extended as a straight line. Levels have Kumagai and Oba's correction (Phys. Rev. B 89, 195205), and count from that method's own band edges. The ions beyond the cell are added, as a second vibration that a point charge displaces, to the relaxation energies, Huang–Rhys factors, light, barriers and cross-sections. Cross-sections follow Alkauskas, Yan and Van de Walle (Phys. Rev. B 90, 075202), on each method's anharmonic curves. All take HSE06's electron–phonon coupling with the bands within 26 meV of the edge, uncorrected for the cell's charge, and a point charge's Sommerfeld factor at HSE06's harmonic mean mass. That analysis is by our own code. There is no spin–orbit coupling, dispersion term, vibrational entropy or narrowing of the gap by vibrations.", "lab_check": {"result": "This kind missed most of the marks that were set before it was compared with measurements. Only its levels passed. The figures are HSE06's, mostly for Si, Ge and GaN, and no gate oxide or silicon nitride was checked.", "levels": "Passed in HSE06 and DD-r²SCAN, and missed in the other two. 55 of 57 were found, and missed by 0.13 eV on average (10% of the gap), and by up to 0.67. DD-r²SCAN's missed by 0.13, HISS's by 0.18 and r²SCAN's by 0.28. Differences within a host missed by 0.14 eV, which is 90% of their mean size, though those over 0.2 eV had the right sign in 93% of pairs. The only three in oxides (Ga₂O₃ and ZnO) were all about 0.4 eV too shallow (34 to 71% of their depth). HSE06's gaps of GaN and AlN are 8% too narrow, and the other hybrids' 5 to 16% too wide. Oxides' gaps may be further off.", "relaxation_energies": "Missed. 20 were too large by 0.17 eV on average (53% of the measured mean), as an offset and not a factor, and the other hybrids' were larger still. In GaN about 0.07 eV of that comes from how the measured ones are defined. Changes within a host were good to 28%, and those over 0.1 eV had the right sign in 96% of pairs. Ten phonon energies were 37% too low, largely as they leave out the ions beyond the cell.", "light": "Missed. All 16 energies were too low, by 0.45 eV on average (17%; DD-r²SCAN's missed by 12% and HISS's by 11%) and by up to 1.3 in ZnO, though changes over 0.2 eV within a host all had the right sign. Ten widths in GaN were within 11% on average, but their order was unreliable.", "cross_sections": "Missed badly. 30 of 44 got a value. The 16 that release under three times their relaxation energy were off by a median factor of 10, and by up to 10⁵. The other 14 were off by a median factor of about 6,000, and by up to 10¹⁰ or more, nearly all too low, as were all 7 at attractive centres.", "barriers": "Missed. The cross-sections' own had a value for only 11, which missed by 0.02 eV on average, or as much as their size. Of the 16 classical barriers on the curves, 8 were under 0.1 eV, and the rest were 0.12 to 2.3 eV. So a high barrier or a small cross-section here doesn't show that the real capture is slow."}, "known_error": "A random sample, of 69 levels of 25 defects, was repeated in HSE06 in a cell about twice as large, at one k-point. In gaps over 2 eV the levels moved by 0.3% of the gap on average, the relaxation energies by 1.5% of their mean and the barriers by 5% of theirs. In narrower gaps those were 1.3%, 7% and 27%, the last mostly in a few cases. Cross-sections typically moved under twofold, but at worst by over 10⁵ (in Ge). By the later, fuller set of those repeats, about one in nine distances between the minima, and one in seven Huang–Rhys factors, moved by 10% or more. Searching 26 crossings in all coordinates changed their barriers by about 20% of their mean, and lowered 5 by over 0.1 eV. In a small cell, VASP's HSE06 repeated 172 sums of the two relaxation energies to 0.3% of their mean in the wider gaps, and to 0.5% in the narrower. In one more it ended in another electronic state, and was 55% higher. A barrier that rests on an extended curve is rough. Searching 47 defects again, with three times the random moves, found a state that was over 0.1 eV lower at 5 of their 154 stable charges (3%), all in oxides.", "definitions": "Q is the mass-weighted distance along the straight line from the higher charge's minimum (x = 0) to the lower's (x = 1). A charge's relaxation energy is its energy at the other's structure above its own minimum. Its phonon energy is from the cell's curvature along Q about that minimum, and its Huang–Rhys factor counts the phonons in its relaxation. A barrier on the curves is the least classical energy at which the two states meet, with the carrier at its band's edge. Tunnelling or a crossing off the line can make a real activation energy far lower, and a repulsive centre's field adds to it. Marcus's is (released − λ)²/4λ, for the mean relaxation energy λ, where the two are within twofold. A capture is inverted if it releases more than the final charge's relaxation energy. Light's energies are vertical ones, between the level and that band's edge. They're given where they lie in the gap and both charges keep the carrier on the defect, and don't show that it glows. A width is at half height, for a Gaussian. It takes one vibration along the line for all those in the cell, and so is narrower than they would give wherever soft and stiff ones both take part. A cross-section is for direct capture by many phonons alone, into one final structure, and is the coefficient over √(3kT/m), with the density-of-states mass. It leaves out capture through excited or hydrogen-like states, other vibrations, Auger capture and light, so a real one can be far larger. The carrier is taken to be in its band, though many oxides trap holes by themselves. A host's atom between the sites, with an empty site beside it, has sometimes just swung aside by about 1 Å, with its bonds whole. A small v is a vacancy.", "band_gap_eV": {"HSE06": 8.11, "DD-r²SCAN": 10.15, "HISS": 9.45, "r²SCAN": 7.15}, "level_above_valence_band_eV": {"HSE06": 0.18, "DD-r²SCAN": 1.14, "HISS": 0.59}, "distance_between_the_minima_u½Å": {"HSE06": 1.9, "DD-r²SCAN": 1.99, "HISS": 1.98}, "longest_move_of_an_atom_Å": {"HSE06": 0.27, "DD-r²SCAN": 0.24, "HISS": 0.23}, "part_of_each_relaxation_energy_from_ions_beyond_the_cell_eV": 0.39, "states": [{"charge": 1, "net_spin_μB": 1, "structure_in_HSE06": "One Sc lies on a 6-fold site of Al, with 6 O at 1.97 to 2.12 Å.", "relaxation_is_a_rough_one_from_an_extended_curve_in": "HSE06, DD-r²SCAN and HISS", "relaxation_energy_eV": {"HSE06": 1.21, "DD-r²SCAN": 1.58, "HISS": 1.69}, "phonon_energy_meV": {"HSE06": 46, "DD-r²SCAN": 54, "HISS": 54}, "Huang_Rhys_factor": {"HSE06": 21.0, "DD-r²SCAN": 26.0, "HISS": 28.0}}, {"charge": 0, "net_spin_μB": 0, "structure_in_HSE06": "One Sc lies on a 6-fold site of Al, with 6 O at 1.98 to 2.12 Å.", "relaxation_energy_eV": {"HSE06": 1.69, "DD-r²SCAN": 1.89, "HISS": 1.89}, "phonon_energy_meV": {"HSE06": 59, "DD-r²SCAN": 61, "HISS": 61}, "Huang_Rhys_factor": {"HSE06": 25.0, "DD-r²SCAN": 28.0, "HISS": 28.0}}], "electron_capture": {"reaction": "Sc_Al(+1) + e⁻ → Sc_Al(0)", "centre": "attractive", "energy_released_eV": {"HSE06": 7.93, "DD-r²SCAN": 9.01, "HISS": 8.85}, "barrier_on_the_curves_eV": {"HSE06": "over 2.5", "DD-r²SCAN": "over 2.5", "HISS": "over 2.5"}, "Marcus's_barrier_eV": {"HSE06": "over 2.5", "DD-r²SCAN": "over 2.5", "HISS": "over 2.5"}, "emitted_light_eV": {"HSE06": 6.24, "DD-r²SCAN": 7.12, "HISS": 6.96}, "its_width_at_0_K_eV": {"HSE06": 0.82, "DD-r²SCAN": 0.83, "HISS": 0.83}, "doubts_on_the_cross_section": "In HSE06 the capture releases over three times its relaxation energy, where one vibration gives far too little, and other routes usually take over. An attractive centre often captures much faster through its hydrogen-like states.", "direct_multiphonon_cross_section_at_300_K_cm²": {"HSE06": "under 1e-24", "DD-r²SCAN": "under 1e-24", "HISS": "under 1e-24"}, "in_HSE06": {"coupling_eV_per_u½Å": 0.038, "coupling_taken_at": "Sc_Al(+1)", "Sommerfeld_factor_at_300_K": 10.0}}, "hole_capture": {"reaction": "Sc_Al(0) + h⁺ → Sc_Al(+1)", "centre": "neutral", "energy_released_eV": {"HSE06": 0.18, "DD-r²SCAN": 1.14, "HISS": 0.59}, "barrier_rests_on_an_extended_curve_in": "HSE06, DD-r²SCAN and HISS", "barrier_on_the_curves_eV": {"DD-r²SCAN": 0.04}, "Marcus's_barrier_eV": {"HSE06": 0.28, "DD-r²SCAN": 0.05, "HISS": 0.2}, "absorbed_light_that_frees_the_carrier_eV": {"HSE06": 1.87, "DD-r²SCAN": 3.03, "HISS": 2.48}, "direct_multiphonon_cross_section_at_300_K_cm²": {"HSE06": 2.1e-18, "DD-r²SCAN": 3.3e-15, "HISS": 1.7e-17}, "its_range_among_the_hybrids_in_decades": 3.2, "in_HSE06": {"coupling_eV_per_u½Å": 0.032, "coupling_taken_at": "Sc_Al(+1)", "Sommerfeld_factor_at_300_K": 1.0, "coefficient_at_300_K_cm³_per_s": 1.7e-11, "cross_section_cm²": {"150 K": 2e-19, "450 K": 1.1e-17}, "its_activation_energy_near_300_K_eV": 0.11}}, "agreement_between_methods": {"the_level_lies": {"in the gap's lower half": "HSE06, DD-r²SCAN and HISS"}, "the_lower_barrier_on_the_curves_is": {"the hole's": "HSE06, DD-r²SCAN and HISS"}, "the_electron's_capture_is": {"inverted": "HSE06, DD-r²SCAN and HISS"}, "the_hole's_capture_is": {"not inverted": "HSE06, DD-r²SCAN and HISS"}, "range_of_λ_among_the_hybrids_as_percent_of_its_mean": 21}, "atoms_in_HSE06": {"orbital_that_takes_the_carrier": "By Löwdin's projections at x = 0.5 and one k-point, which can make like atoms differ, it has 40% on O8 (mostly p), 21% on O9 (mostly p) and 8% on O3 (mostly p), and 35% on the half of the atoms that is furthest from the defect.", "bonds_and_near_distances_that_change_most_Å_from_+1_to_0": ["Al1–O8 2.401 → 1.987", "O8–O9 2.39 → 2.70", "Al3–O9 2.071 → 1.966", "Al2–O10 1.866 → 1.970", "Al1–O7 1.784 → 1.875", "Al4–O8 1.916 → 1.836", "O3–Sc1 2.036 → 1.975"], "columns": "atom | place at x = 0, in Å from the defect's middle | move to x = 1, in Å | moments at x = 0 and 1, in μB | Bader charges likewise", "nearest_atoms": ["Sc1 | 0.00 0.00 0.00 | 0.01 -0.02 -0.01 | 0.00 0.00 | 2.13 2.13", "O1 | -0.99 -1.52 0.77 | -0.01 -0.01 0.00 | 0.00 0.00 | -1.63 -1.64", "O2 | 1.81 -0.14 0.77 | 0.01 -0.01 0.00 | 0.00 0.00 | -1.63 -1.64", "O3 | -0.79 1.71 0.77 | 0.00 -0.11 0.00 | 0.05 0.00 | -1.62 -1.63", "O4 | -1.50 -0.05 -1.48 | 0.00 -0.01 -0.01 | 0.00 0.00 | -1.66 -1.66", "O5 | 0.74 1.30 -1.50 | 0.00 0.00 0.00 | 0.00 0.00 | -1.66 -1.66", "O6 | 0.79 -1.30 -1.48 | 0.01 -0.01 -0.02 | 0.00 0.00 | -1.66 -1.66", "O7 | 0.96 1.30 2.90 | -0.02 0.05 -0.02 | 0.00 0.00 | -1.73 -1.73", "Al1 | 0.07 2.66 2.16 | -0.07 0.09 -0.10 | 0.01 0.00 | 2.58 2.59", "O8 | -0.77 4.20 0.52 | 0.06 -0.16 0.20 | 0.56 0.00 | -1.22 -1.72", "Al2 | -2.50 4.10 -0.16 | 0.13 0.01 0.05 | 0.01 0.00 | 2.59 2.59", "Al3 | -2.37 4.06 -2.80 | 0.00 0.04 0.04 | 0.00 0.00 | 2.59 2.59", "O9 | -1.60 5.37 -1.39 | -0.04 0.00 -0.05 | 0.25 0.00 | -1.51 -1.72", "Al4 | 0.03 5.55 1.60 | -0.02 -0.06 -0.03 | 0.01 0.00 | 2.59 2.59", "O10 | -3.84 4.09 -1.45 | 0.02 0.01 0.01 | 0.00 0.00 | -1.73 -1.73"]}, "curves_in_HSE06": {"columns": "x | Q in u½Å | the cell's energy in eV above its own minimum, of Sc_Al(+1) | of Sc_Al(0). Brackets mark a point that the curve leaves out, as one charge's electrons are changing their state there or before it, and a dash one that wasn't obtained.", "points": ["-1.51 | -2.85 | 2.621 | 8.125", "-1.13 | -2.14 | 1.415 | 5.784", "-0.76 | -1.45 | 0.616 | 3.933", "-0.41 | -0.78 | 0.172 | 2.536", "0.00 | 0.00 | 0.000 | 1.295", "0.25 | 0.47 | 0.054 | 0.744", "0.50 | 0.95 | 0.188 | 0.341", "0.75 | 1.42 | (0.311) | 0.089", "1.00 | 1.90 | (0.286) | 0.000", "1.32 | 2.50 | (0.439) | 0.165", "1.60 | 3.02 | (0.896) | 0.639", "1.85 | 3.51 | (1.690) | 1.452", "2.08 | 3.95 | (2.886) | 2.668"]}, "host_crystal": {"primitive_cell_Å": ["-4.7596 0.0000 0.0000", "2.3798 -4.1219 0.0000", "-2.3798 1.3740 4.3321"], "supercell_matrix": [[-2, -3, -1], [0, 2, -1], [3, 0, -1]], "nearest_image_Å": 12.7, "means_over_directions_in_r²SCAN": {"optical_permittivity": 3.1, "static_permittivity": 10.1, "mean_longitudinal_optical_phonon_meV": 108}, "masses_of_one_band_and_valley_in_HSE06": {"electron": {"density_of_states": 0.38, "harmonic_mean": 0.38}, "hole": {"density_of_states": 2.1, "harmonic_mean": 0.9}}}, "notes_on_the_results": {"notes_with_values_in_HSE06_unless_they_name_another_method": ["In r²SCAN a carrier spread over the cell on relaxing, so there are no values."]}, "run_times": ["HSE06 relaxation and search for lower electronic states in our DFT code, 3 runs (190 atoms): 18 to 27 s each on one H100.", "HSE06 in our DFT code: both charges' relaxations, the points of both curves, and the searches for lower electronic states (190 atoms): 149 s on one H100.", "HSE06 relaxation of the perfect supercell, and band edges in the primitive cell, in our DFT code (190 atoms): 22 s on one H200.", "HSE06 electron–phonon couplings with the band edges in our DFT code (190 atoms): 78 s on one H100.", "DD-r²SCAN in our DFT code: both charges' relaxations, the points of both curves, and the searches for lower electronic states (190 atoms): 227 s on one H100.", "DD-r²SCAN relaxation of the perfect supercell, and band edges in the primitive cell, in our DFT code (190 atoms): 14 s on one H200.", "HISS in our DFT code: both charges' relaxations, the points of both curves, and the searches for lower electronic states (190 atoms): 298 s on one H100.", "HISS relaxation of the perfect supercell, and band edges in the primitive cell, in our DFT code (190 atoms): 28 s on one H200.", "r²SCAN in our DFT code: both charges' relaxations, the points of both curves, and the searches for lower electronic states (190 atoms): 625 s on 32 vCPUs (AMD EPYC 9755).", "r²SCAN relaxation of the perfect supercell, and band edges in the primitive cell, in our DFT code (190 atoms): 12 s on 32 vCPUs (AMD EPYC)."]}